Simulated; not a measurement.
{"formula": "BaCuSbSe3", "space_group": "P2_1/m", "property": "effective masses", "method": {"name": "r²SCAN+rVV10 without spin–orbit coupling or phonons, as the bare bands' conductivity masses, averaged over each edge's carriers at 300 K", "program": "The DFT code and BoltzTraP2 26.3.1"}, "notes": ["A carrier's mass is the harmonic mean over directions.", "The distance to the next band is the least at one k-point, among the states within 0.1 eV of the edge.", "Spin–orbit coupling on its heavy atoms can change the masses markedly.", "Values are capped at 50 mₑ. A heavier mass is only rough, and the interpolation's noise can make it far too light.", "Coordinates of k are in the reciprocal axes of the conventional cell.", "The remaining notes are on the crystal's structure and ground state.", "r²SCAN+rVV10 puts Cu's and Ag's filled d levels too high, so such a compound's gap is typically 0.6 to 1.1 eV too narrow, and can close."], "caution": "Some of these results are doubtful; see the notes after them.", "values": {"electron_mass_mₑ": 0.32, "electron_masses_by_direction_mₑ": {"along b": 0.15, "at 7° from the normal to the bc plane": 0.41, "at 7° from c": 4.9}, "electron_density_of_states_mass_mₑ": 0.68, "effective_density_of_conduction_states_at_300_K_per_cm3": 1.4e+19, "conduction_bottom_at": "zone-boundary point k = (0.5, 0, 0)", "distance_to_the_next_conduction_band_eV": 0.4, "hole_mass_mₑ": 1.4, "hole_masses_by_direction_mₑ": {"along b": 0.49, "at 6° from a": 25, "at 6° from the normal to the ab plane": "over 50"}, "hole_density_of_states_mass_mₑ": 4.3, "effective_density_of_valence_states_at_300_K_per_cm3": 2.3e+20, "valence_top_at": "zone-boundary point k = (0, 0, 0.5)", "distance_to_the_next_valence_band_eV": 0.12}, "structure": {"cell": {"a": 8.827, "b": 4.147, "c": 9.121, "beta": 105.07}, "sites": [["Ba", "2e", 0.1887, 0.25, 0.2479], ["Cu", "2e", 0.0717, 0.25, 0.5805], ["Sb", "2e", 0.6688, 0.25, 0.1545], ["Se", "2e", 0.1117, 0.25, 0.8658], ["Se", "2e", 0.5512, 0.25, 0.8268], ["Se", "2e", 0.7861, 0.25, 0.4733]], "relaxed_in": "r²SCAN+rVV10", "starting_structure": "a calculated one from the Alexandria database"}, "ground_state": {"method": "r²SCAN+rVV10", "program": "dft", "energy_above_hull_meV_per_atom": 47, "magnetic_order": "none"}, "notes_on_the_results": {"notes": ["Holes, whose edge lies at the zone-boundary point k = (0, 0, 0.5): 0.49 mₑ along b, 24.7 at 6° from a and 53 at 6° from the normal to the ab plane, with a harmonic mean of 1.44. Their density-of-states mass, with all bands and valleys, is 4.35 mₑ. At the edge's own wavevector, the next band lies 0.36 eV lower. Among the states within 0.1 eV of the edge, that vertical distance falls to about 0.12 eV.", "The gap of these bands, 0.72 eV, is well under HSE06's with spin–orbit coupling, 1.25, so a light band's mass is probably too light.", "The remaining notes are on the crystal's structure and ground state.", "The crystal lies 47 meV per atom above another structure of this formula, one built by analogy with a form of BaCuSbS₃, in space group Pbam."], "on_the_method": {"known_error": "These bands' gap is far from HSE06's, which our tests don't cover, and a light band's mass can then be off by a factor of two or more."}}, "run_times": {"this_property": ["r²SCAN+rVV10 single point with band energies, 6 runs (12 atoms, 72 k-points): from 11 s (bands at 52 k-points) to 25 s (bands at 320 k-points) on 16 vCPUs (AMD EPYC), summing to 1.9 min.", "r²SCAN+rVV10 single point with band energies (12 atoms, 72 k-points, bands at 1 k-point): 19 s on 4 vCPUs (Intel Xeon).", "BoltzTraP2, band interpolation and Boltzmann transport (12 atoms, 4 bands, 712 irreducible k-points): 22 s on 4 vCPUs (AMD EPYC).", "Together these used 32 vCPU-minutes."]}}